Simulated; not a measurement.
{"formula": "CaScGa2", "space_group": "Amm2", "property": "optical response and colour of a metal", "method": {"name": "r²SCAN", "program": "dft", "known_error": "In our tests on 21 metals, its reflectance near 633 nm missed the measured one by 4 percentage points in the median, but by 19 to 28 in copper, TiN and AuAl₂, and in an earlier test by 38 in VN."}, "notes": ["The spectrum is that of independent particles, without local fields or spin–orbit coupling. The free electrons' damping isn't calculated, but taken as 0.1 eV. The transitions between bands are smeared by 0.1 eV, and their lifetimes, which would smooth peaks and dips, are left out.", "A reflectance is a flat surface's at normal incidence, and the colour is that of its mirror reflection in daylight. They and ε are means over polarisations. The film is free-standing and has that mean ε, and the sunlight is AM1.5G. The sphere is far smaller than the wavelength, and a value for a range is a mean over photon energy.", "The lowest plasmon is taken as the first energy at which ε₁ rises through zero with an ε₂ under 2, or under 5 if that zero is sharp. The strongest peak of energy loss can lie far higher. Over 8 eV ε₁ often grazes zero, so the plasmon can be many eV wide, and another zero could have counted. Its energy hasn't been tested against measurement."], "values": {"unscreened_plasma_energy_of_free_electrons_eV": 2.64, "least_unscreened_plasma_energy_over_polarisations_eV": 1.2, "polarisation_of_plasmon_and_onset": "along b", "lowest_plasmon_eV": 13.19, "interband_onset_eV": null, "reflectance_percent": {"450 nm": 44, "550 nm": 50, "633 nm": 55, "650 nm": 55}, "permittivity_at_633_nm": {"ε1": -1.2, "ε2": 19}, "interband_ε2": {"0.5 eV": 32, "0.75 eV": 20, "1 eV": 19, "1.25 eV": 34, "1.5 eV": 21, "2 eV": 17, "3 eV": 9.4, "5 eV": 8.7}, "plasmonic_quality_−ε1/ε2_at_633_nm": 0.06, "colour_CIELAB": {"L*": 76, "a*": 1, "b*": 6, "C*": 6}, "sunlight_absorbed_by_an_opaque_piece_percent": 47, "daylight_through_a_10_nm_film_percent": 30, "width_of_hyperbolic_range_eV": 0.1, "absorption_of_a_small_sphere_in_water_um2_per_um3": {"400 to 700 nm": 21, "700 to 1350 nm": 5.7}, "mean_interband_ε2_from_800_to_2500_nm": 25}, "structure": {"cell": {"a": 4.069, "b": 4.139, "c": 10.836}, "sites": [["Ca", "2a", 0, 0, 0], ["Sc", "2b", 0.5, 0, 0.2774], ["Ga", "2a", 0, 0, 0.7231], ["Ga", "2b", 0.5, 0, 0.5796]], "relaxed_in": "r²SCAN", "starting_structure": "a calculated one from the Open Quantum Materials Database"}, "ground_state": {"method": "r²SCAN", "program": "dft", "energy_above_hull_meV_per_atom": 70, "magnetic_order": "none"}, "notes_on_the_results": {"notes": ["The free electrons' plasma energy is 2.64 eV (1.8 along a, 4.0 along b and 1.2 along c). The plasmon is given for light polarised along b, where the crystal conducts best. That polarisation's ε₁ first rises through zero at 1.37 eV, but with an ε₂ of 11 that is too damped to count as a plasmon. The lowest zero that is sharp, or has little loss, is the plasmon at 13.19 eV.", "Up to 8 eV, the mean ε₂ of the transitions between bands has local peaks of 35 at 0.4 eV and 34 at 1.2 eV. For light polarised along b, the ε₂ of the transitions between bands is already over 1 at 0.3 eV, the lowest energy that is looked at, so no onset is given. A clear window, in which it stays under 1 just above the plasmon, is looked for only where the plasmon lies under 5 eV.", "At 633 nm, by axis, ε is −5.0 + 14i along a, −0.68 + 19i along b and 2.2 + 24i along c. Depending on the polarisation, it reflects 56% along a, 53% along b and 55% along c, a contrast of 3 points.", "The absorption of a small sphere of it in water has no strong, clear peak between 0.5 and 5 eV, but rises to 56 μm² per μm³ by 5 eV. The sphere's plasmon needs ε₁ near −3.5 and a small ε₂.", "From 0.3 eV, the lowest energy that is looked at, to 0.40 eV the crystal is hyperbolic: ε₁ is negative for one polarisation and positive for another, and in both larger in size than ε₂. The loss matters least at 0.32 eV, where ε is 34 + 80i along a, −98 + 67i along b and 18 + 13i along c. Its upper end is set by the negative ε₁, and just beyond it ε is −52 + 54i along b."]}, "run_times": {"this_property": ["r²SCAN single point with independent-particle optics (4 atoms, 672 k-points, 336-point k-mesh for the optics, 61 bands, k·p interpolation between the k-points): 79 s on 4 vCPUs (Intel Xeon)."]}}